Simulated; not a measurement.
{"formula": "Y4SnTe2Se", "space_group": "P2/m", "property": "optical response and colour of a metal", "method": {"name": "r²SCAN+rVV10", "program": "dft", "known_error": "In our tests on 21 metals, its reflectance near 633 nm missed the measured one by 4 percentage points in the median, but by 19 to 28 in copper, TiN and AuAl₂, and in an earlier test by 38 in VN."}, "notes": ["The spectrum is that of independent particles, without local fields or spin–orbit coupling. The free electrons' damping isn't calculated, but taken as 0.1 eV. The transitions between bands are smeared by 0.1 eV, and their lifetimes, which would smooth peaks and dips, are left out.", "A reflectance is a flat surface's at normal incidence, and the colour is that of its mirror reflection in daylight. They and ε are means over polarisations. The film is free-standing and has that mean ε, and the sunlight is AM1.5G. The sphere is far smaller than the wavelength, and a value for a range is a mean over photon energy. The dip is the lowest clear local minimum from 390 to 750 nm, and its place is only rough.", "The lowest plasmon is taken as the first energy at which ε₁ rises through zero with an ε₂ under 2, or under 5 if that zero is sharp. The strongest peak of energy loss can lie far higher. Over 8 eV ε₁ often grazes zero, so the plasmon can be many eV wide, and another zero could have counted. Its energy hasn't been tested against measurement."], "values": {"unscreened_plasma_energy_of_free_electrons_eV": 3.66, "least_unscreened_plasma_energy_over_polarisations_eV": 3.18, "polarisation_of_plasmon_and_onset": "in the direction in which the crystal conducts best", "lowest_plasmon_eV": 15.76, "interband_onset_eV": null, "reflectance_percent": {"450 nm": 32, "550 nm": 32, "633 nm": 31, "650 nm": 31}, "permittivity_at_633_nm": {"ε1": 4.5, "ε2": 7.5}, "dip_in_reflectance": {"wavelength_nm": 390, "reflectance_percent": 28}, "interband_ε2": {"0.5 eV": 16, "0.75 eV": 11, "1 eV": 6.9, "1.25 eV": 6.2, "1.5 eV": 6.3, "2 eV": 7.3, "3 eV": 6.5, "5 eV": 8.4}, "colour_CIELAB": {"L*": 63, "a*": -2, "b*": 1, "C*": 2}, "sunlight_absorbed_by_an_opaque_piece_percent": 59, "daylight_through_a_10_nm_film_percent": 47, "width_of_hyperbolic_range_eV": 0.0, "absorption_of_a_small_sphere_in_water_um2_per_um3": {"400 to 700 nm": 17, "700 to 1350 nm": 14}, "mean_interband_ε2_from_800_to_2500_nm": 8.8}, "structure": {"cell": {"a": 7.381, "b": 4.288, "c": 7.499, "beta": 109.28}, "sites": [["Y", "2m", 0.2616, 0, 0.7729], ["Y", "2n", 0.2471, 0.5, 0.2328], ["Sn", "1a", 0, 0, 0], ["Te", "1f", 0, 0.5, 0.5], ["Te", "1g", 0.5, 0, 0.5], ["Se", "1e", 0.5, 0.5, 0]], "relaxed_in": "r²SCAN+rVV10", "starting_structure": "a calculated one from the Alexandria database"}, "ground_state": {"method": "r²SCAN+rVV10", "program": "dft", "energy_above_hull_meV_per_atom": 19, "magnetic_order": "none"}, "notes_on_the_results": {"notes": ["The free electrons' plasma energy is 3.66 eV (4.1 at 14° from a, 3.7 along b and 3.2 at 33° from c). The plasmon is given for light polarised in the direction in which the crystal conducts best. That polarisation's ε₁ first rises through zero at 1.37 eV, but with an ε₂ of 4.4 that is too damped to count as a plasmon. With such a loss a zero counts only if its width is under a fifth of its energy, and this one's width is 0.48 eV. The lowest zero that is sharp, or has little loss, is the plasmon at 15.76 eV.", "Up to 8 eV, the mean ε₂ of the transitions between bands has local peaks of 8.2 at 2.4 eV and 9.0 at 4.7 eV. For light polarised in the direction in which the crystal conducts best, the ε₂ of the transitions between bands is already over 1 at 0.3 eV, the lowest energy that is looked at, so no onset is given. A clear window, in which it stays under 1 just above the plasmon, is looked for only where the plasmon lies under 5 eV.", "At 633 nm, depending on the polarisation, the reflectance runs from 30 to 33%, a contrast of 3 points.", "Between 0.5 and 5 eV, a small sphere of it in water absorbs with its most prominent peak at 1.22 eV, where its cross-section for each volume is 20 μm² per μm³ and ε is −3.2 + 4.5i for the polarisation that absorbs most. By 5 eV that cross-section has risen further, to 46. The sphere's plasmon needs ε₁ near −3.5 and a small ε₂.", "From 6.49 eV to 6.81 eV, ε₁ is negative for one polarisation and positive for another, and that is the widest of several such stretches. But to count as hyperbolic it has to be larger in size than ε₂ in both, and no such range is 0.05 eV wide. Within that stretch it comes nearest at 6.60 eV, where ε is −0.64 + 6.6i along b and 0.15 + 6.3i at 5° from a."]}, "run_times": {"this_property": ["r²SCAN+rVV10 single point with independent-particle optics (8 atoms, 250 k-points, 136 bands, k·p interpolation between the k-points): 37 s on 16 vCPUs (AMD EPYC)."]}}